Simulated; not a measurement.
{"formula": "PdAg2Ga8", "space_group": "C2/m", "property": "optical response and colour of a metal", "method": {"name": "r²SCAN", "program": "dft", "known_error": "In our tests on 21 metals, its reflectance near 633 nm missed the measured one by 4 percentage points in the median, but by 19 to 28 in copper, TiN and AuAl₂, and in an earlier test by 38 in VN."}, "notes": ["The spectrum is that of independent particles, without local fields or spin–orbit coupling. The free electrons' damping isn't calculated, but taken as 0.1 eV. The transitions between bands are smeared by 0.1 eV, and their lifetimes, which would smooth peaks and dips, are left out.", "A reflectance is a flat surface's at normal incidence, and the colour is that of its mirror reflection in daylight. They and ε are means over polarisations. The film is free-standing and has that mean ε, and the sunlight is AM1.5G. The sphere is far smaller than the wavelength, and a value for a range is a mean over photon energy.", "The lowest plasmon is taken as the first energy at which ε₁ rises through zero with an ε₂ under 2, or under 5 if that zero is sharp. The strongest peak of energy loss can lie far higher. Over 8 eV ε₁ often grazes zero, so the plasmon can be many eV wide, and another zero could have counted. Its energy hasn't been tested against measurement."], "structure": {"cell": {"a": 17.097, "b": 4.282, "c": 5.379, "beta": 95.84}, "sites": [["Pd", "2a", 0, 0, 0], ["Ag", "4i", 0.3166, 0, 0.4391], ["Ga", "4i", 0.1301, 0, 0.8076], ["Ga", "4i", 0.1216, 0, 0.3114], ["Ga", "4i", 0.2929, 0, 0.9193], ["Ga", "4i", 0.5114, 0, 0.7348]], "relaxed_in": "r²SCAN", "starting_structure": "a calculated one from the Alexandria database"}, "values": {"unscreened_plasma_energy_of_free_electrons_eV": 5.94, "least_unscreened_plasma_energy_over_polarisations_eV": 4.98, "polarisation_of_plasmon_and_onset": "in the direction in which the crystal conducts best", "lowest_plasmon_eV": 13.68, "interband_onset_eV": null, "reflectance_percent": {"450 nm": 75, "550 nm": 76, "633 nm": 76, "650 nm": 76}, "permittivity_at_633_nm": {"ε1": -24, "ε2": 34}, "interband_ε2": {"0.5 eV": 110, "0.75 eV": 79, "1 eV": 56, "1.25 eV": 50, "1.5 eV": 46, "2 eV": 32, "3 eV": 12, "5 eV": 4.0}, "plasmonic_quality_−ε1/ε2_at_633_nm": 0.71, "colour_CIELAB": {"L*": 90, "a*": -1, "b*": 1, "C*": 1}, "sunlight_absorbed_by_an_opaque_piece_percent": 24, "daylight_through_a_10_nm_film_percent": 12, "width_of_hyperbolic_range_eV": 0.0, "absorption_of_a_small_sphere_in_water_um2_per_um3": {"400 to 700 nm": 8.5, "700 to 1350 nm": 2.4}, "mean_interband_ε2_from_800_to_2500_nm": 65}, "ground_state": {"method": "r²SCAN", "program": "dft", "energy_above_hull_meV_per_atom": 74, "magnetic_order": "none"}, "notes_on_the_results": {"notes": ["The free electrons' plasma energy is 5.94 eV (6.7 along b, 6.0 nearly perpendicular to the ab plane and 5.0 at 8° from a). The plasmon is given for light polarised in the direction in which the crystal conducts best. With the transitions between bands, the lowest plasmon lies at 13.68 eV, where that polarisation's ε₁ rises through zero and ε₂, with the free electrons' part, is 0.59.", "For light polarised in the direction in which the crystal conducts best, the ε₂ of the transitions between bands is already over 1 at 0.3 eV, the lowest energy that is looked at, so no onset is given. A clear window, in which it stays under 1 just above the plasmon, is looked for only where the plasmon lies under 5 eV.", "At 633 nm, depending on the polarisation, the reflectance runs from 73 to 78%, a contrast of 6 points by the unrounded values.", "The absorption of a small sphere of it in water has no strong, clear peak between 0.5 and 5 eV, but rises to 115 μm² per μm³ by 5 eV. The sphere's plasmon needs ε₁ near −3.5 and a small ε₂.", "From 0.98 eV to 1.30 eV, ε₁ is negative for one polarisation and positive for another. But to count as hyperbolic it has to be larger in size than ε₂ in both, and no such range is 0.05 eV wide. Within that stretch it comes nearest at 1.12 eV, where ε is −56 + 50i along b and 7.2 + 53i perpendicular to the bc plane."]}, "run_times": {"this_property": ["r²SCAN single point with independent-particle optics (11 atoms, 320 k-points, 80-point k-mesh for the optics, 146 bands, k·p interpolation between the k-points): 39 s on 16 vCPUs (AMD EPYC)."]}}